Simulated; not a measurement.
{"formula": "Ni3P", "space_group": "Cmcm", "property": "surface energy and work function", "of": {"face": "(1 0 0)", "termination": "Ni3P, with Ni3P at 1.68 Å beneath it as cut"}, "method": {"name": "r²SCAN on a slab", "program": "dft", "known_error": "In our r²SCAN tests, work functions were 0.2 eV too low on average and up to 0.7 (37 faces of 16 crystals), and five elements' mean surface energies within 21% of measurement; compounds' are untested."}, "notes": ["The slab has no spin, so any moment that Ni would take up at the face is left out.", "The surface stress is rough: in our test on one face of a metal, it went from 0.8 to 1.9 N/m with the mesh and the thickness.", "The cut breaks 39.0 Ni–Ni (2.48 to 2.72 Å) and 23.4 Ni–P (2.23 to 2.30 Å) bonds per nm², for the two new faces together.", "The slab is bare and stoichiometric. A learned potential (PET-OMat) chose its cut and starting positions, from which r²SCAN relaxed it. A reconstruction may have been missed, and no other thickness was tried."], "caution": "The crystal's structure or ground state is in some doubt; see the notes after the results.", "values": {"surface_energy_J_per_m2": 2.09, "work_function_eV": 4.88, "tensile_surface_stress_averaged_over_directions_N_per_m": 1.7, "outer_atoms_move_out_from_slab_middle_A": {"Ni": {"least": -0.24, "greatest": -0.05}, "P": 0.04}}, "structure": {"cell": {"a": 3.353, "b": 7.785, "c": 6.58}, "sites": [["Ni", "4c", 0, 0.0567, 0.25], ["Ni", "8f", 0, 0.3563, 0.0588], ["P", "4c", 0, 0.7593, 0.25]], "relaxed_in": "r²SCAN", "starting_structure": "a calculated one from the Alexandria database", "slab": {"atoms": 56, "thickness_A": 11.7, "surface_cell": {"a": 6.58, "b": 7.78, "gamma": 90.0}}}, "ground_state": {"method": "r²SCAN", "program": "dft", "energy_above_hull_meV_per_atom": 7, "magnetic_order": "none"}, "notes_on_the_results": {"notes": ["The remaining notes are on the crystal's structure and ground state.", "The crystal lies 7 meV per atom above another structure of this formula, a measured one (COD 9011823) in space group I-4."]}, "run_times": {"this_property": ["The learned potential PET-OMat, first guess at the structure, which DFT may not use (8 atoms): 11 s on 4 vCPUs (AMD EPYC).", "The learned potential PET-OMat, screening and relaxations of candidate slabs, 3 runs (at most 112 atoms): from 30 s (1 face) to 2.8 min (13 faces) on 16 vCPUs, summing to 3.9 min.", "r²SCAN relaxation in a fixed cell, 4 runs (cell with vacuum): from 21 s (16 atoms, 121 k-points, 5 steps) to 86 s (32 atoms, 54 k-points, 4 steps) on 16 vCPUs (AMD EPYC), summing to 3.9 min.", "r²SCAN single point, 8 runs: from 14 s (8 atoms, 2,890 k-points) to 2.1 min (32 atoms, 117 k-points, cell with vacuum) on 16 vCPUs (AMD EPYC), summing to 7.2 min.", "Together these used 4.0 vCPU-hours.", "These runs were for 4 cuts of its faces together."]}}